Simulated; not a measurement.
{"formula": "HfZrPd3", "space_group": "C2/m", "property": "electric field gradients and quadrupole couplings", "method": {"name": "r²SCAN", "program": "our DFT code", "known_error": "In our tests on 74 crystals, 83 quadrupole couplings of various elements lay typically 10% from the measured ones, and within 25% four times in five, though small ones can be far off."}, "notes": ["The gradients are for atoms at rest. Vzz is the tensor's principal value of largest size. A coupling is the size of eQVzz/h, for the isotope's tabulated quadrupole moment Q (Stone, IAEA, INDC(NDS)-0833, 2021). A site's number counts its element's sites in the structure's order.", "Spin–orbit coupling is left out, which can move the gradients at and beside Hf. In our tests it moved some heavy elements' by next to nothing, and Bi's in Bi₂Se₃ by over half."], "caution": "Some of these results are doubtful; see the notes after them.", "structure": {"cell": {"a": 10.126, "b": 3.746, "c": 9.213, "beta": 90.32}, "sites": [["Hf", "4i", 0.1416, 0, 0.07], ["Zr", "4i", 0.3574, 0, 0.4309], ["Pd", "4i", 0.0529, 0, 0.3545], ["Pd", "4i", 0.2506, 0, 0.7537], ["Pd", "4i", 0.444, 0, 0.1404]], "relaxed_in": "r²SCAN", "starting_structure": "a calculated one from the Alexandria database"}, "values": {"sites": {"Hf": {"Vzz_1e21_V_per_m2": 7.6, "asymmetry": 0.33, "Vzz_axis": "along a", "isotope": "177Hf", "quadrupole_coupling_size_MHz": 619, "highest_NQR_line_MHz": 131}, "Zr": {"Vzz_1e21_V_per_m2": 4.06, "asymmetry": 0.41, "isotope": "91Zr", "quadrupole_coupling_size_MHz": 17.3, "highest_NQR_line_MHz": 5.03}, "Pd1": {"Vzz_1e21_V_per_m2": -3.78, "asymmetry": 0.48, "isotope": "105Pd", "quadrupole_coupling_size_MHz": 60.3, "highest_NQR_line_MHz": 17.4}, "Pd2": {"Vzz_1e21_V_per_m2": -10.7, "asymmetry": 0.27, "isotope": "105Pd", "quadrupole_coupling_size_MHz": 170, "highest_NQR_line_MHz": 50.3}, "Pd3": {"Vzz_1e21_V_per_m2": -5.1, "asymmetry": 0.26, "isotope": "105Pd", "quadrupole_coupling_size_MHz": 81.4, "highest_NQR_line_MHz": 24.1}}}, "ground_state": {"method": "r²SCAN", "program": "our DFT code", "energy_above_hull_meV_per_atom": 93, "magnetic_order": "none"}, "notes_on_the_results": {"notes": ["The gradient at Pd1, Pd2 and Pd3 is what is left of large parts that cancel. In our repeats of gradients over 0.3 × 10²¹ V/m² that passed our other checks, our DFT code's and VASP's sizes differed by over a quarter at 3 of 36 sites of Pd and 12 of 55 of Pt.", "At Zr, Pd1, Pd2 and Pd3, a coarser mesh of k-points may change the gradient by up to a quarter, or by 0.04 × 10²¹ V/m² where it is small."]}, "run_times": {"this_property": ["Our DFT code, r²SCAN single point with electric field gradients, 2 runs (10 atoms): 27 s (1,176 k-points) and 49 s (2,304 k-points) on 16 vCPUs (Intel Xeon)."]}}